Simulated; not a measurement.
{"formula": "BaZnOTe", "space_group": "P6_3mc", "property": "Bader charges", "method": {"name": "r²SCAN+rVV10, with Bader's analysis of the density", "program": "our DFT code", "known_error": "In our tests on over 100 crystals, our DFT code's and VASP's mean charges of an element differed by 0.01 e in the median, and by about 0.3 e at most, in perchlorates, where our DFT code's match a calculation with all the electrons."}, "notes": ["A Bader charge is not an oxidation state: in a salt it's usually smaller, and in an alloy it also counts how the atoms share the space.", "Our own script averages the atoms' charges, and gives any maximum of the density on a bond between two like atoms of a non-metal or metalloid to those atoms.", "The values leave out spin–orbit coupling.", "The remaining notes are on the crystal's structure and ground state.", "The gap of an oxide of Zn, Cd, In or tetravalent Sn in r²SCAN+rVV10 is often half the real one.", "With spin–orbit coupling a gap in r²SCAN+rVV10 is usually too narrow, so it needn't be nearer the real one than the gap without."], "structure": {"cell": {"a": 4.306, "c": 12.624}, "sites": [["Ba", "2b", "1/3", "2/3", 0], ["Zn", "2b", "1/3", "2/3", 0.3008], ["O", "2b", "1/3", "2/3", 0.4503], ["Te", "2a", 0, 0, 0.2207]], "relaxed_in": "r²SCAN+rVV10", "starting_structure": "a calculated one from the Open Quantum Materials Database"}, "values": {"mean_charges_e": {"Ba": 1.51, "Zn": 0.73, "O": -1.38, "Te": -0.86}, "mean_basin_volumes_Å3": {"Ba": 27.2, "Zn": 14.7, "O": 17.1, "Te": 42.4}}, "ground_state": {"method": "r²SCAN+rVV10", "program": "our DFT code", "energy_above_hull_meV_per_atom": 48, "magnetic_order": "none"}, "notes_on_the_results": {"notes": ["The remaining notes are on the crystal's structure and ground state.", "The crystal's relaxation began in space group Cmc2_1 with 8 atoms in the primitive cell, and ended within 0.03 Å of the higher symmetry of space group P6_3mc.", "Another structure of this formula, one from Alexandria in space group P6_3mc too but with its atoms arranged differently, lies 14 meV per atom below the crystal."]}, "run_times": {"this_property": ["Our DFT code, r²SCAN+rVV10 single point with Bader charges (8 atoms, 225 k-points): 29 s on 4 vCPUs (AMD EPYC)."]}}